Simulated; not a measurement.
{"formula": "MgMoO4", "space_group": "C2/c", "property": "large polarons", "method": {"name": "r²SCAN+rVV10, by Fröhlich's model and Feynman's solution of it, from the band masses, the Born charges and the vibrations at Γ, with the response to a field in r²SCAN", "program": "dft", "known_error": "In our tests on six simple semiconductors and halides, the electrons' coupling lay within 20% of the value that follows from measurements in five (listed by Devreese, arXiv:cond-mat/0004497) and was half of it in CuCl (whose measured phonon we took from memory), and holes, edges of d or f bands and compounds of Pb, Bi or Po weren't tested."}, "notes": ["Masses are in electron masses, at the polar phonons' energy from each band edge, and α is the Fröhlich coupling. The model leaves out short-range forces, which can trap a carrier whatever its α.", "Here k is in the reciprocal vectors of the cell that is given.", "The remaining notes are on the crystal's structure and ground state.", "In a wide-gap oxide of Ti, V, Nb, Ta, Mo or W, the gap in r²SCAN+rVV10 is typically 0 to 15% below the measured edge of absorption, by our tests."], "caution": "Some of these results are doubtful; see the notes after them.", "structure": {"cell": {"a": 6.279, "b": 12.014, "c": 4.828, "beta": 130.02}, "sites": [["Mg", "4e", 0, 0.0901, 0.25], ["Mo", "4e", 0, 0.5992, 0.25], ["O", "8f", 0.2171, 0.3175, 0.7317], ["O", "8f", 0.2441, 0.4587, 0.2203]], "relaxed_in": "r²SCAN+rVV10", "starting_structure": "a calculated one from the Alexandria database"}, "values": {"electron_frohlich_coupling": 3.7, "electron_polaron_binding_meV": 280, "electron_polaron_mass_m_e": 6.3, "hole_frohlich_coupling": null, "hole_polaron_binding_meV": null, "hole_polaron_mass_m_e": null, "mean_longitudinal_polar_phonon_meV": 72}, "ground_state": {"method": "r²SCAN+rVV10", "program": "dft", "energy_above_hull_meV_per_atom": 45, "magnetic_order": "none"}, "notes_on_the_results": {"notes": ["ε∞ is 3.84 and ε₀ is 10.4, and 1/ε∞ − 1/ε₀, as a mean over directions, is 0.160. The longitudinal polar modes that screen most lie between 32 and 118 meV. One mean stands for them only roughly.", "Electrons, at Γ: the conductivity mass is 2.6, and α uses ⟨√m⟩² = 2.7. Summed over the polar modes, α is 3.70, and with a mean phonon of 72 meV the length √(ħ/2mω) is 4.4 Å. The polaron is bound by 280 meV, and its mass is 6.3. So heavy a carrier, with so short a length, may really be a small polaron, which this model doesn't describe.", "Holes, at Γ: the conductivity mass is 1.7, and α uses ⟨√m⟩² = 2.1. Summed over the polar modes, α is 3.16, and with a mean phonon of 72 meV the length √(ħ/2mω) is 5.0 Å. The polaron is bound by 238 meV, and its mass is 5.2. With the band's anisotropy, the coupling is taken to add to the polaron's mass as α = 4.55 would in a round band. By direction and band, the masses run from about 0.86 to 17 or more, so one mass stands for them only roughly. So heavy a carrier, with so short a length, may really be a small polaron, which this model doesn't describe. None of these numbers for the holes counts as a value, since in r²SCAN+rVV10 another valley at the zone-boundary point k = (0, 1, 0), or a flat stretch of the band, lies within 0.05 eV of their edge, and the model leaves that out.", "The remaining notes are on the crystal's structure and ground state.", "The crystal lies 45 meV per atom above another structure of this formula, one built by analogy with a form of ZnMoO₄, in space group P2/c.", "Another structure of this formula, a measured one (COD 2300504) in space group C2/m, lies 27 meV per atom below the crystal."]}, "run_times": {"this_property": ["r²SCAN+rVV10 finite-difference Γ-point phonons with their ground state (12 atoms, 60 k-points): 78 s on 16 vCPUs (Intel Xeon).", "r²SCAN DFPT permittivity and Born charges with their ground state (12 atoms, 60 k-points, further k-points of its own for the field's response): 13 s on 16 vCPUs (Intel Xeon).", "r²SCAN+rVV10 single point with band energies (12 atoms, 60 k-points, bands at 105 k-points): 8 s on 16 vCPUs (Intel Xeon).", "r²SCAN+rVV10 single point with band energies, 3 runs (12 atoms, 60 k-points): from 7 s (bands at 5 k-points) to 8 s (bands at 13 k-points) on 4 vCPUs (Intel Xeon), summing to 23 s.", "Together these used 28 vCPU-minutes."]}}